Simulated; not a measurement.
{"formula": "BaPdZnGe2", "space_group": "I-4m2", "property": "electric field gradients and quadrupole couplings", "method": {"name": "r²SCAN", "program": "our DFT code", "known_error": "In our tests on 74 crystals, 83 quadrupole couplings of various elements lay typically 10% from the measured ones, and within 25% four times in five, though small ones can be far off."}, "notes": ["The gradients are for atoms at rest. Vzz is the tensor's principal value of largest size. A coupling is the size of eQVzz/h, for the isotope's tabulated quadrupole moment Q (Stone, IAEA, INDC(NDS)-0833, 2021).", "The gradient at Pd is what is left of large parts that cancel. In our repeats of gradients over 0.3 × 10²¹ V/m² that passed our other checks, our DFT code's and VASP's sizes differed by over a quarter at 3 of 36 sites of Pd and 12 of 55 of Pt."], "caution": "Some of these results are doubtful; see the notes after them.", "structure": {"cell": {"a": 4.455, "c": 10.749}, "sites": [["Ba", "2a", 0, 0, 0], ["Pd", "2c", 0, 0.5, 0.25], ["Zn", "2d", 0, 0.5, 0.75], ["Ge", "4e", 0, 0, 0.3728]], "relaxed_in": "r²SCAN", "starting_structure": "a calculated one from the Alexandria database"}, "values": {"sites": {"Ba": {"Vzz_1e21_V_per_m2": 0.92, "asymmetry": 0.0, "isotope": "137Ba", "quadrupole_coupling_size_MHz": 5.23, "highest_NQR_line_MHz": 2.61}, "Pd": {"Vzz_1e21_V_per_m2": 0.64, "asymmetry": 0.0, "isotope": "105Pd", "quadrupole_coupling_size_MHz": 10.2, "highest_NQR_line_MHz": 3.07}, "Zn": {"Vzz_1e21_V_per_m2": -0.46, "asymmetry": 0.0, "Vzz_axis": "along c", "isotope": "67Zn", "quadrupole_coupling_size_MHz": 1.36, "highest_NQR_line_MHz": 0.409}, "Ge": {"Vzz_1e21_V_per_m2": 7.96, "asymmetry": 0.08, "isotope": "73Ge", "quadrupole_coupling_size_MHz": 37.7, "highest_NQR_line_MHz": 6.28}}}, "ground_state": {"method": "r²SCAN", "program": "our DFT code", "energy_above_hull_meV_per_atom": 58, "magnetic_order": "none"}, "notes_on_the_results": {"notes": ["At Zn, a coarser mesh of k-points changes the gradient by 13%.", "At Ba, Pd and Ge, a coarser mesh of k-points may change the gradient by up to a quarter, or by 0.04 × 10²¹ V/m² where it is small."]}, "run_times": {"this_property": ["Our DFT code, r²SCAN single point with electric field gradients, 2 runs (5 atoms): 29 s (1,728 k-points) and 50 s (3,888 k-points) on 4 vCPUs (AMD EPYC)."]}}